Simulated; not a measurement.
{"formula": "TeI", "space_group": "P-1", "property": "orbital make-up of the electronic states", "method": {"name": "r²SCAN+rVV10, with Löwdin's projections of the states", "program": "our DFT code", "known_error": "In our tests on 61 crystals, our DFT code and VASP agreed within 0.05 eV on a centre and 1 point on a share nine times in ten, but another choice of orbitals often changes a share by 10 to 60% of itself, and typically moves a centre by 0.1 eV, or by 0.3 for an early metal's d and 0.7 for a metal's p."}, "notes": ["Our DFT code projects the states on free atoms' orbitals, made orthogonal by Löwdin's method, and our own script averages over energy, so counts and shares are approximate.", "A shell's centre is the mean energy of the middle 80% of its filled states, over all its element's atoms, and its marks are the means around their 10% and 90% points. Its count includes its share of the bonds, so a formally empty shell has one too.", "Energies are from the valence-band top, and states are counted down to −17 eV. A shell may have gaps between its marks, so its centre is a mean and needn't be a level. Weight in a distant band can pull a mark far out, and the centre too.", "The shares of the highest filled and the lowest empty state are means over any states that are degenerate with them. Those within 0.3 eV can differ, since a flatter band nearby can outweigh that state.", "The rest of the states lies in shells that aren't named, such as most elements' outer s, or in no orbital, as between the atoms.", "These states are calculated without spin–orbit coupling, which would split I 5p and Te 5p.", "The remaining notes are on the crystal's structure and ground state.", "A real form can lie above another if it is made at high pressure or temperature. DFT can also misrank two forms, as r²SCAN puts rutile above anatase, and hcp Co above bcc."], "caution": "The crystal's structure or ground state is in some doubt; see the notes after the results.", "structure": {"cell": {"a": 8.083, "b": 8.213, "c": 9.993, "alpha": 89.74, "beta": 103.31, "gamma": 104.44}, "sites": [["Te", "2i", 0.003, 0.4851, 0.1989], ["Te", "2i", 0.0053, 0.0093, 0.1954], ["Te", "2i", 0.2641, 0.8126, 0.8122], ["Te", "2i", 0.2715, 0.3175, 0.2886], ["I", "2i", 0.2891, 0.8185, 0.5405], ["I", "2i", 0.2896, 0.3198, 0.5682], ["I", "2i", 0.2971, 0.3121, 0.9309], ["I", "2i", 0.3017, 0.8386, 0.1742]], "relaxed_in": "r²SCAN+rVV10", "starting_structure": "a measured one from the Crystallography Open Database"}, "values": {"filled_shells": {"Te 5s": {"electrons_per_atom": 1.9, "centre_eV": -11.08, "lower_mark_eV": -13.6, "upper_mark_eV": -6.0}, "Te 5p": {"electrons_per_atom": 3.8, "centre_eV": -2.91, "lower_mark_eV": null, "upper_mark_eV": -0.5}, "I 5p": {"electrons_per_atom": 5.2, "centre_eV": -1.95, "lower_mark_eV": -4.2, "upper_mark_eV": -0.6}}, "shares_within_0.3_eV_of_the_valence_band_top_percent": {"Te 5p": 66, "I 5p": 31, "Te 5s": 1, "the rest": 2}, "shares_within_0.3_eV_of_the_conduction_band_bottom_percent": {"Te 5p": 57, "I 5p": 33, "Te 5s": 4, "the rest": 6}, "shares_of_the_highest_filled_state_percent": {"Te 5p": 82, "I 5p": 16, "Te 5s": 1, "the rest": 1}, "shares_of_the_lowest_empty_state_percent": {"Te 5p": 56, "I 5p": 31, "Te 5s": 7, "the rest": 6}}, "ground_state": {"method": "r²SCAN+rVV10", "program": "our DFT code", "energy_above_hull_meV_per_atom": 8, "magnetic_order": "none"}, "notes_on_the_results": {"notes": ["Part of Te 5p lies far down, among the s bands, which pull its lower mark down to −6.6 eV, so that isn't given as a value.", "The remaining notes are on the crystal's structure and ground state.", "Another structure of this formula, a measured one (COD 1527659) in space group C2/m, lies 8 meV per atom below the crystal.", "At its size, the gap in r²SCAN+rVV10 is typically 20 to 40% too narrow, by our tests, and can be under half the real one."]}, "run_times": {"this_property": ["Our DFT code, r²SCAN+rVV10 single point with density of states (16 atoms, 48 k-points, 336-point k-mesh for the density of states): 1.9 min on 16 vCPUs (AMD EPYC)."]}}